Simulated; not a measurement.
{"formula": "ScVTe2O8", "space_group": "P2_1/c", "property": "point defect", "of": {"defect": "N on O's site", "site": ["O", "4e", 0.0309, 0.0986, 0.5708]}, "method": {"name": "r²SCAN+rVV10 supercell at one k-point, searched from several starting structures in PBEsol, corrected for its size, and set against HSE06's band edges", "program": "VASP 6.6.1, with our DFT code for the band edges and the permittivity, and pydefect 0.10.1 for the correction", "known_error": "Twenty-four acceptors' levels were 0.26 eV from measured ones on average, and mostly too deep; formation energies were 0.5 eV off for Schottky and Frenkel pairs, nearly all in halides, and a like calculation of neutral oxygen vacancies was 0.8 eV off."}, "notes": ["The remaining notes are on the crystal's structure and ground state.", "In our tests on thirteen oxides of pentavalent V, the gap in r²SCAN was from 13% narrower than the measured one to 30% wider, and more often wider."], "caution": "Some of these results are doubtful; see the notes after them.", "structure": {"cell": {"a": 7.786, "b": 5.072, "c": 17.851, "beta": 112.03}, "sites": [["Sc", "4e", 0.0205, 0.2278, 0.1745], ["V", "4e", 0.2891, 0.2091, 0.4273], ["Te", "4e", 0.2059, 0.6551, 0.0663], ["Te", "4e", 0.3505, 0.7389, 0.2798], ["O", "4e", 0.0309, 0.0986, 0.5708], ["O", "4e", 0.1043, 0.0877, 0.904], ["O", "4e", 0.1152, 0.5641, 0.2521], ["O", "4e", 0.2426, 0.5656, 0.8614], ["O", "4e", 0.2621, 0.0359, 0.2156], ["O", "4e", 0.3424, 0.0926, 0.5295], ["O", "4e", 0.3633, 0.5705, 0.1763], ["O", "4e", 0.46, 0.1262, 0.919]], "relaxed_in": "r²SCAN+rVV10", "starting_structure": "a calculated one from the Materials Project"}, "values": {"stable_charges": null, "transition_levels": null, "formation_energy_with_fermi_level_at_valence_band_top_eV": null, "formation_energy_with_fermi_level_in_mid_gap_eV": null}, "ground_state": {"method": "r²SCAN+rVV10", "program": "our DFT code", "energy_above_hull_meV_per_atom": 0, "magnetic_order": "none"}, "notes_on_the_results": {"notes": ["Charges from +3 to −1 were calculated, in a supercell of 96 atoms whose images lie 9.3 Å apart. There, at one mean-value k-point, away from Γ, VASP relaxed 18 defect structures with PBEsol, and then, with r²SCAN+rVV10, the best at each charge that the defect held. A relaxation stops, often at its first step in the second functional, once it is predicted to gain under 4 meV more in the first or 8 meV in the second, and that gain is counted. One that runs out of steps may have up to 50 meV left. The size correction (after Kumagai and Oba) uses a static permittivity of 14 to 26 by axis. Of three sites it is on the one that is lowest at a charge of −1, by 0.07 and 0.29 eV in PBEsol. Its other charges were started only there, and on another site its levels may differ. Of the eight sites that O has, only three were calculated.", "The band edges are HSE06's, by our DFT code, 4.0 eV apart. Aligned by the mean electrostatic potential, HSE06's valence-band top lies 0.52 eV below r²SCAN+rVV10's, and its conduction-band bottom 0.50 eV above r²SCAN+rVV10's, whose gap is 2.97 eV with the supercell's settings. These values leave out spin–orbit coupling, which hardly changes the ground state's gap. Unless it is said below, a deep level stays put while those edges move, so its depth changes by that edge's shift.", "The defect's levels aren't settled, since at a charge of +2 a run didn't finish or didn't settle.", "The study goes on without counting those runs of the defect, so none of the numbers below is settled. As the Fermi level rises through the gap, the defect's charge goes from +3 to +2, then −1. (+3/+2) lies 1.27 eV above the valence-band top and 2.72 eV below the conduction-band bottom. (+2/−1) lies 1.55 eV above the valence-band top and 2.45 eV below the conduction-band bottom. It takes more than one electron at once (negative U), and there the charge +1 lies 0.78 eV higher and 0 lies 0.12 eV higher. A missing state could only deepen the acceptor level.", "At a charge of −1, it has 2 Te at 1.93 to 2.07 Å and 1 Sc at 2.11 Å, where O had 1 Te at 1.90 Å and 1 Sc at 2.08 Å. At a charge of +2, with one unpaired electron and 90% of the atoms' spin on one N and one O, it has 1 O at 1.36 Å, where O had 1 Te at 1.90 Å and 1 Sc at 2.08 Å (of which 1 Sc is now 2.38 Å away and 1 Te is now 2.11 Å away), and lies 0.4 Å off the site, and one O atom has moved 1.1 Å towards the defect's site. At a charge of +3, it has 1 O at 1.26 Å, where O had 1 Te at 1.90 Å and 1 Sc at 2.08 Å (of which 1 Sc is now 2.91 Å away and 1 Te is now 2.22 Å away), and lies 0.9 Å off the site, and 2 Te atoms have moved 0.8 Å away from the defect's site.", "Formation energy, not settled: 3.43 eV with the Fermi level in mid-gap (−0.48 eV at the valence-band top and 1.43 eV at the conduction-band bottom), under the conditions of growth that favour the defect most, with chemical potentials, counted from the elements at 0 K, of −1.03 eV for N and −1.70 eV for O, in equilibrium with N₂ gas at 1000 K and 1 bar, elemental Te and solid ScVO₄ from the Materials Project. Where the energy is below zero, the defect would form until it had moved the Fermi level.", "At a charge of 0 the defect can capture an electron from the conduction-band bottom, which frees 2.57 eV. Its luminescence isn't settled, since its levels aren't, so these numbers are only for information. The atoms then move, by 3.5 amu^½ Å in mass-weighted distance, and give 1.18 eV to phonons, so the emission peaks at 1.39 eV. Of that relaxation, 0.26 eV is the correction for the cell's size, mostly for the ions' polarisation beyond it. The motion and its forces are only those within the cell. By the forces that set off that motion, the phonons' mean energy is 54 meV, and so the Huang–Rhys factor is 22. That makes the band 0.59 eV wide at half its height in the cold, and 0.67 eV at 300 K. The two states' parabolas cross 0.41 eV up, which is the classical barrier to capture without light. Any error in HSE06's gap passes into these energies. This capture is at the level (0/−1), 1.43 eV above the valence-band top and 2.57 eV below the conduction-band bottom. That isn't among the levels above, since the state at a charge of 0 misses being stable by 0.12 eV where it comes nearest. In that state, with one unpaired electron and 70% of the atoms' spin on one N, it has 2 Te at 2.02 to 2.29 Å and 1 Sc at 2.21 Å, where O had 2 Te at 1.90 to 2.47 Å and 1 Sc at 2.08 Å.", "At a charge of +3 and +2 at least one starting structure didn't settle, or rearranged the whole cell, and is left out.", "No charge more positive than +3 was calculated, though it may reach one, so a level may be missing, and the formation energy too high. Only the nearest neighbours are listed, so longer bonds may be left out."]}, "run_times": {"this_property": ["Our DFT code, r²SCAN single point, 2 runs (48 atoms): 14 s (18 k-points) and 27 s (70 k-points) on 16 vCPUs (AMD EPYC).", "Our DFT code, r²SCAN single point with band energies, 3 runs (48 atoms, 18 k-points): from 30 s (bands at 42 k-points) to 32 s (bands at 33 k-points) on 16 vCPUs (AMD EPYC), summing to 92 s.", "Our DFT code, HSE06 single point with band energies (48 atoms, 8 k-points, bands at 4 k-points): 4.1 min on 16 vCPUs (AMD EPYC).", "Our DFT code, r²SCAN single point with band energies (48 atoms, 32 k-points, bands at 4 k-points): 28 s on 16 vCPUs (Intel Xeon).", "Our DFT code, r²SCAN DFPT Γ-point phonons, permittivity and Born charges with their ground state (48 atoms, 18 k-points, further k-points of its own for the field's response): 5.2 min on 16 vCPUs (Intel Xeon).", "pydefect, finite-size charge corrections, 20 runs: 2 to 4 s each on 4 vCPUs (AMD EPYC), summing to 55 s.", "Its runs, timed or not, include those on the perfect crystal, and any on an element, but not those behind its hull of competing phases."]}}